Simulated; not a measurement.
{"formula": "C6H8CdN10O4", "space_group": "C2/c", "property": "effective masses", "method": {"name": "r²SCAN+rVV10 without spin–orbit coupling or phonons, as the bare bands' conductivity masses, averaged over each edge's carriers at 300 K", "program": "The DFT code and BoltzTraP2 26.3.1"}, "notes": ["The layers lie in the ab plane.", "A carrier's mass is the harmonic mean over directions.", "The distance to the next band is the least at one k-point, among the states within 0.1 eV of the edge.", "A density-of-states mass gives the effective density of states at 300 K, and can lie under the conductivity mass where a band isn't parabolic.", "Coordinates of k are in the reciprocal axes of the conventional cell.", "The remaining notes are on the crystal's structure and ground state.", "The gap in r²SCAN+rVV10 is typically 20 to 30% too narrow, by our tests."], "caution": "Some of these results are doubtful; see the notes after them.", "structure": {"cell": {"a": 13.602, "b": 10.466, "c": 8.643, "beta": 106.54}, "sites": [["Cd", "4e", 0, 0.2, 0.25], ["C", "8f", 0.0915, 0.3569, 0.0759], ["C", "8f", 0.1335, 0.4167, 0.9479], ["C", "8f", 0.2283, 0.0688, 0.4085], ["O", "8f", 0.0006, 0.3145, 0.0257], ["O", "8f", 0.1446, 0.3499, 0.2196], ["N", "8f", 0.1002, 0.0487, 0.9246], ["N", "8f", 0.1257, 0.0639, 0.3678], ["N", "8f", 0.1804, 0.1112, 0.9969], ["N", "8f", 0.2137, 0.34, 0.6267], ["N", "8f", 0.2373, 0.4608, 0.0093], ["H", "8f", 0.085, 0.4963, 0.89], ["H", "8f", 0.1314, 0.3448, 0.856], ["H", "8f", 0.1367, 0.3381, 0.5746], ["H", "8f", 0.2501, 0.2612, 0.6845]], "relaxed_in": "r²SCAN+rVV10", "starting_structure": "a measured one from the Crystallography Open Database"}, "values": {"electron_mass_mₑ": 25, "electron_masses_by_direction_mₑ": {"at 16° from the normal to the bc plane": 15, "along b": 31, "at 16° from c": 47}, "electron_mass_within_layers_mₑ": 23, "electron_density_of_states_mass_mₑ": 16, "effective_density_of_conduction_states_at_300_K_per_cm3": 1.6e+21, "conduction_bottom_at": "near k = (0, 0.5, 0)", "distance_to_the_next_conduction_band_eV": 0.0, "hole_mass_mₑ": 12, "hole_masses_by_direction_mₑ": {"at 4° from a": 6.6, "along b": 12, "at 4° from the normal to the ab plane": 47}, "hole_mass_within_layers_mₑ": 8.4, "hole_density_of_states_mass_mₑ": 16, "effective_density_of_valence_states_at_300_K_per_cm3": 1.5e+21, "valence_top_at": "zone-boundary point k = (0.5, 0.5, 0)", "distance_to_the_next_valence_band_eV": 0.0}, "ground_state": {"method": "r²SCAN+rVV10", "program": "dft", "energy_above_hull_meV_per_atom": 219, "magnetic_order": "none"}, "notes_on_the_results": {"notes": ["A check of the slopes at some points suggests that the interpolation makes the holes about 9% too heavy."], "on_the_method": {"known_error": "We have no test on bands as narrow as its electrons' and holes', whose masses depend strongly on the functional, and whose real carriers often hop as small polarons."}}, "run_times": {"this_property": ["r²SCAN+rVV10 single point with band energies, 5 runs (58 atoms, 18 k-points): from 7 s (bands at 1 k-point) to 71 s (bands at 320 k-points) on 16 vCPUs (AMD EPYC), summing to 3.4 min.", "BoltzTraP2, band interpolation and Boltzmann transport (58 atoms, 9 bands, 228 irreducible k-points): 4 s on 4 vCPUs (AMD EPYC).", "Together these used 55 vCPU-minutes."]}}